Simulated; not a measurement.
{"formula": "TlInAl2Cl8", "space_group": "R-3", "property": "refractive index and optical absorption", "method": {"name": "r²SCAN+rVV10 by independent particles, moved to HSE06's gap, without excitons, local fields, phonons or spin–orbit coupling", "program": "dft", "known_error": "In our tests on 54 crystals with direct gaps over 1.2 eV, it missed the refractive index measured below the gap by 3% on average, while Abbe numbers were about a quarter too high, and absorption near the edge was often only half the measured."}, "notes": ["The onsets share the error of HSE06's gap. In our tests on ten halides of Tl or Pb, HSE06 without spin–orbit coupling missed the measured gap by 0.3 eV on average, either way.", "In our tests on five halides of Tl or Pb, HSE06's gap with the coupling was 0.4 to 1.0 eV narrower than the measured one.", "The remaining notes are on the crystal's structure and ground state.", "Without spin–orbit coupling, the gap in r²SCAN+rVV10 of a halide of Tl or Pb is typically about 10% too narrow.", "With spin–orbit coupling a gap in r²SCAN+rVV10 is usually too narrow, so it needn't be nearer the real one than the gap without."], "caution": "Some of these results are doubtful; see the notes after them.", "structure": {"cell": {"a": 6.667, "c": 26.36}, "sites": [["Tl", "3a", 0, 0, 0], ["In", "3b", 0, 0, 0.5], ["Al", "6c", 0, 0, 0.2602], ["Cl", "6c", 0, 0, 0.3412], ["Cl", "18f", -0.0008, 0.4112, 0.4344]], "relaxed_in": "r²SCAN+rVV10", "starting_structure": "a calculated one from the Alexandria database"}, "values": {"refractive_index_at_long_wavelengths": 1.8, "electronic_permittivity": 3.24, "refractive_index_at_589_nm": 1.84, "refractive_index_at_589_nm_by_polarisation": {"across c": 1.83, "along c": 1.85}, "birefringence_at_long_wavelengths": 0.011, "birefringence_at_589_nm": 0.012, "abbe_number": 29, "onset_of_direct_absorption_at_1_per_μm_eV": 5.2, "onset_above_band_gap_eV": 0.13, "onset_of_direct_absorption_at_10_per_μm_eV": 5.24, "direct_absorption_at_589_nm_per_μm": 0, "efficiency_of_an_ideal_solar_cell_0.5_μm_thick_by_direct_absorption_percent": 0.0}, "ground_state": {"method": "r²SCAN+rVV10", "program": "dft", "energy_above_hull_meV_per_atom": 10, "magnetic_order": "none"}, "notes_on_the_results": {"notes": ["Every transition is moved up by 0.63 eV, which makes the least direct gap 5.20 eV, as in HSE06. The band gap in HSE06 is 5.08 eV, and without phonons nothing is absorbed between the two.", "The transition across r²SCAN+rVV10's least direct gap, at Γ, is allowed: its Kane energy 2|p|²/m is 1.43 eV, as a mean over polarisations (0.00 across c and 4.3 along c).", "Up to 12 eV, the mean ε₂, smoothed by 0.1 eV, has peaks of 3.3 at 5.7 eV and 4.2 at 7.7 eV.", "Spin–orbit coupling, which is left out, narrows the least direct gap by 0.42 eV, and may move the onsets by as much."]}, "run_times": {"this_property": ["HSE06 single point with band energies (12 atoms, 25 k-points, bands at 5 k-points): 13 s on 16 vCPUs (AMD EPYC).", "r²SCAN+rVV10 single point with independent-particle optics (12 atoms, 81 k-points, 105 bands, k·p interpolation between the k-points): 34 s on 4 vCPUs (AMD EPYC).", "r²SCAN+rVV10 single point with independent-particle optics (12 atoms, 81 k-points, 1 k-point for the optics, 34 empty bands): 41 s on 4 vCPUs (Intel Xeon).", "Together these used 8.5 vCPU-minutes."]}}